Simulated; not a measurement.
{"formula": "BaSr3Ca2", "space_group": "Cmcm", "property": "Bader charges", "method": {"name": "r²SCAN, with Bader's analysis of the density", "program": "our DFT code", "known_error": "In our tests on over 100 crystals, our DFT code's and VASP's mean charges of an element differed by 0.01 e in the median, and by about 0.3 e at most, in perchlorates, where our DFT code's match a calculation with all the electrons."}, "notes": ["Sites are numbered by element in the order of the structure's list, and are given only where an element's atoms differ by 0.05 e or more.", "A range is over the atoms of one site, which the magnetic order or its distortion makes unlike.", "A Bader charge is not an oxidation state: in a salt it's usually smaller, and in an alloy it also counts how the atoms share the space.", "Our own script averages the atoms' charges, and gives any maximum of the density on a bond between two like atoms of a non-metal or metalloid to those atoms.", "Electrons between the atoms, as in an electride, count as an atom's unless the density has a maximum there."], "caution": "The crystal's structure or ground state is in some doubt; see the notes after the results.", "values": {"mean_charges_e": {"Ba": 0.33, "Sr": 0.27, "Ca": -0.45}, "charges_of_unlike_sites_e": {"Sr1": {"from": -0.35, "to": -0.13}, "Sr2": 0.52}, "mean_basin_volumes_Å3": {"Ba": 50.1, "Sr": 49.0, "Ca": 58.9}, "electrons_outside_the_atoms_per_formula_unit": 0.23}, "structure": {"cell": {"a": 20.933, "b": 7.472, "c": 8.167}, "sites": [["Ba", "4c", 0, 0.2331, 0.25], ["Sr", "4c", 0, 0.7341, 0.25], ["Sr", "8g", 0.1832, 0.9922, 0.25], ["Ca", "8e", 0.3516, 0, 0]], "relaxed_in": "r²SCAN", "starting_structure": "a calculated one from the Alexandria database"}, "ground_state": {"method": "r²SCAN", "program": "our DFT code", "energy_above_hull_meV_per_atom": 78, "magnetic_order": "ferromagnetic", "kind_of_order_is_decided_in_this_method": false}, "notes_on_the_results": {"notes": ["The density has maxima away from the nuclei, whose 0.23 electrons per formula unit belong to no atom.", "The remaining notes are on the crystal's structure and ground state.", "Another structure of this formula, one from Alexandria in space group P4/mmm, lies 35 meV per atom below the crystal.", "DFT often gives a metal weak moments that the real one lacks, so this one's may not be real.", "In its magnetic order, a distortion shifts atoms by up to 0.01 Å, which is averaged out in the structure that is given."]}, "run_times": {"this_property": ["Our DFT code, r²SCAN single point with Bader charges (12 atoms, 144 k-points, spin-polarised): 6.8 min on 16 vCPUs (AMD EPYC)."]}}